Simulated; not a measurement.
{"material": "amorphous SiO₂/largely crystalline HfO₂ with an oxide layer of 75% Na and 25% In", "family": "dipole layers between amorphous silica and largely crystalline hafnia", "design": {"dopant": "In", "codopant": "Na", "share": 75}, "added_cations_1e14_per_cm2": {"In": 1.81, "Na": 5.44}, "method": "Learned potentials made this structure. NEP89 quenched the two films, and PET-MAD relaxed them, and then, with every mass set to 25 u, melted the middle of the stack at 5000 K, held it at 3200 K for 4.5 ps, cooled it to 1400 K in 9 ps and then to 100 K, and relaxed it. r²SCAN at 500 eV (PAW, Γ point, dipole correction) then relaxed it for up to 12 steps, towards 0.12 eV/Å. Atoms tagged 0 stayed where the potentials put them, and those tagged 2 moved as one body. The undoped stacks' and crystalline oxides' values were calculated beforehand in the DFT code, with the same PAW files. A threshold shift is the vacuum step of a blank, which is the same stack with a layer of HfO₂, less this stack's.", "check_against_measurements": "This method missed its check: for six elements, differences between mean shifts were 0.32 V off, where 0.25 was allowed and predicting no change gives 0.44. That supports a large change's direction, and not its size. The other quantities are unchecked. No measured shift was compared for In. No measured shift was compared for Na.", "limits": "There is no silicon channel, gate metal or fixed charge, and the layer was put at the interface by hand. The potentials have no explicit long-range electrostatics. PET-MAD's energies favour large dipoles more than r²SCAN's do, so it probably exaggerates differences between layers. The slab's free faces can set its gap. The melt's height is fixed by an assumed volume for each oxide, which the added thickness mostly repeats.", "note": "This is one small glass. Its step scatters from glass to glass by 0.6 to 1.2 V, depending on the layer, so only the mean of many is a prediction. A state's shares are as the DFT code divides it among the atoms, and another division would give other shares.", "zero_of_the_shifts": "The blank only adds HfO₂ to HfO₂, which should shift nothing, yet its vacuum step lies 0.26 ± 0.05 V from that of the stack with no layer, for an unknown cause. So the zero of these shifts is unsure by about that much, and those from the blank were mostly more negative than the measured ones.", "threshold_shift_of_all_cells_V": {"mean": -1.382, "standard_error": 0.087, "cells": 126, "mean_from_the_stack_with_no_layer": -1.115}, "r2SCAN": {"vacuum_step_hafnia_less_silica_eV": 0.245, "slab_gap_eV": 3.506, "highest_filled_state_shares": {"O": 0.95, "Si": 0.0, "Hf": 0.04, "Na": 0.0, "In": 0.01}, "lowest_empty_state_shares": {"O": 0.53, "Si": 0.02, "Hf": 0.12, "Na": 0.07, "In": 0.26}, "threshold_shift_V": -1.673, "largest_force_left_eV_per_angstrom": 0.162, "dopants": {"In": {"effective_coordination_number": 5.87, "oxygen_bond_angstrom": 2.198, "share_of_its_oxygens_on_Si": 0.0, "share_of_its_oxygens_on_Hf": 1.0}, "Na": {"effective_coordination_number": 4.39, "oxygen_bond_angstrom": 2.395, "share_of_its_oxygens_on_Si": 0.61, "share_of_its_oxygens_on_Hf": 0.7}}, "Si_O_Si_bridges": 42, "oxygens_on_one_Si": 12, "O_O_bonds": 0}, "structure_from_the_learned_potentials": {"cell_angstrom": [10.5, 10.5, 28.0], "elements": "O Si Si Si O O O Si O O O Si Si O Si O Si Si Si O Si O O Si O O O Si Si O O O O O Si O O Si O O Si O O O O Si O O Si O O O O Si O Si O O O Si Si O O Si O O O O O O O O O O O O O O O Hf O O O Hf O O O Hf O O Hf O Hf O O O O Hf O O O Hf O O Hf O O Hf Hf Hf O O O Hf O Hf O O O O O Hf Hf Hf Hf O O O Hf Hf O O Hf O O O Hf Hf Hf O Hf O O O O Na Na O In O O O Na Na In Na O Na", "tags": "00111100000110111001000110100110001110100111110011010100111110001101111012212111111212121221211121122221122121122121221212122111122212221121222111111111111111", "positions_angstrom": [[3.377, 3.662, 5.685], [4.443, 4.417, 6.669], [6.875, 6.179, 8.9], [5.902, 1.29, 11.019], [1.536, 8.342, 12.339], [2.492, 9.754, 10.235], [4.053, 10.207, 8.133], [3.452, 9.07, 7.13], [10.32, 10.194, 5.498], [0.429, 7.787, 6.782], [9.6, 4.135, 6.996], [3.026, 7.635, 12.774], [3.669, 0.172, 9.635], [0.727, 4.237, 5.041], [6.606, 5.713, 14.392], [5.035, 10.47, 10.484], [1.984, 8.328, 10.744], [1.226, 7.245, 8.13], [0.24, 4.218, 8.115], [3.24, 7.288, 11.105], [5.361, 7.169, 6.613], [0.87, 9.965, 7.953], [9.397, 2.346, 5.008], [8.167, 9.157, 13.124], [3.258, 1.726, 9.768], [4.699, 8.564, 6.226], [9.554, 2.047, 11.425], [9.644, 3.925, 5.409], [10.428, 0.563, 8.628], [4.111, 8.792, 13.036], [9.356, 10.45, 9.668], [4.219, 6.012, 6.546], [7.773, 5.666, 7.64], [6.551, 6.678, 5.621], [2.875, 2.631, 11.088], [5.852, 2.491, 9.907], [10.041, 3.864, 9.518], [0.819, 9.331, 6.453], [6.119, 7.266, 14.536], [2.749, 7.837, 7.968], [1.814, 3.294, 5.888], [7.773, 6.539, 10.182], [0.764, 1.551, 9.577], [5.374, 1.558, 12.498], [7.003, 5.591, 12.765], [2.177, 1.781, 13.84], [6.019, 4.172, 6.276], [0.948, 5.666, 8.226], [8.936, 0.565, 11.136], [7.37, 0.689, 11.022], [9.992, 1.498, 7.375], [10.214, 6.581, 17.364], [1.41, 1.772, 5.477], [4.932, 3.816, 9.609], [2.364, 9.515, 6.002], [7.235, 5.285, 6.131], [7.751, 8.005, 12.092], [2.668, 1.541, 12.241], [0.904, 7.702, 9.699], [0.153, 2.727, 10.49], [8.11, 6.408, 11.838], [4.112, 3.984, 8.193], [5.928, 7.349, 8.141], [10.37, 1.303, 5.794], [5.887, 5.096, 9.569], [3.916, 3.866, 10.895], [1.483, 3.366, 7.486], [9.284, 10.107, 12.387], [1.443, 3.451, 11.127], [9.571, 6.011, 12.223], [2.846, 3.238, 14.114], [8.346, 4.826, 5.014], [7.927, 5.428, 15.358], [3.357, 5.448, 21.175], [10.356, 0.197, 21.172], [1.682, 1.585, 19.324], [6.856, 7.975, 20.985], [3.4, 4.308, 17.162], [3.368, 1.568, 17.286], [3.374, 8.184, 18.814], [5.109, 6.981, 19.337], [8.452, 6.708, 19.293], [5.284, 4.899, 14.865], [10.357, 3.974, 22.561], [1.448, 4.063, 18.797], [8.605, 2.68, 22.932], [8.652, 1.647, 19.369], [1.606, 1.311, 21.454], [10.481, 1.59, 17.242], [5.106, 7.933, 22.94], [3.357, 3.973, 22.557], [1.563, 9.234, 19.11], [5.108, 1.31, 21.455], [8.737, 8.671, 14.571], [1.567, 6.77, 19.353], [5.114, 1.972, 19.179], [3.355, 2.722, 20.971], [6.877, 8.726, 15.561], [8.689, 9.256, 19.185], [1.61, 5.12, 22.991], [3.356, 0.195, 21.169], [8.606, 6.566, 21.472], [1.606, 2.68, 22.925], [6.634, 4.625, 18.116], [1.601, 5.673, 17.558], [8.607, 10.377, 22.988], [10.357, 5.45, 21.179], [6.841, 8.265, 18.934], [10.356, 9.23, 22.567], [3.248, 4.826, 15.092], [9.067, 3.887, 18.002], [5.107, 2.679, 22.927], [10.349, 2.725, 20.974], [8.257, 5.676, 17.46], [5.107, 5.119, 22.99], [10.358, 8.142, 18.811], [10.348, 7.977, 20.986], [8.604, 7.934, 22.947], [6.883, 1.645, 17.252], [6.855, 2.723, 20.972], [5.373, 10.156, 15.574], [8.606, 1.313, 21.457], [7.01, 2.851, 18.77], [5.109, 6.562, 21.468], [6.858, 3.972, 22.56], [3.44, 9.572, 17.316], [10.388, 9.445, 17.073], [6.956, 7.27, 17.106], [5.083, 0.345, 17.553], [3.357, 9.228, 22.564], [6.859, 5.448, 21.177], [1.608, 10.375, 22.986], [10.428, 2.746, 18.893], [5.106, 10.375, 22.986], [1.604, 7.934, 22.939], [8.608, 5.121, 22.992], [4.759, 0.044, 13.732], [3.23, 2.898, 18.695], [6.857, 9.228, 22.566], [0.649, 1.637, 14.144], [1.607, 6.563, 21.469], [6.858, 0.195, 21.172], [3.354, 7.973, 20.983], [5.17, 9.534, 19.092], [1.281, 5.08, 15.647], [0.968, 5.67, 11.324], [5.579, 8.202, 11.206], [7.012, 9.691, 17.352], [8.792, 0.277, 17.672], [3.06, 0.616, 14.55], [3.076, 6.936, 17.218], [6.802, 9.879, 13.571], [5.075, 5.864, 17.337], [10.307, 3.159, 15.481], [1.649, 0.164, 17.548], [10.059, 6.372, 14.539], [2.916, 6.392, 13.727], [0.214, 9.992, 14.627]]}, "structure_after_r2SCAN": {"cell_angstrom": [10.5, 10.5, 28.0], "elements": "O Si Si Si O O O Si O O O Si Si O Si O Si Si Si O Si O O Si O O O Si Si O O O O O Si O O Si O O Si O O O O Si O O Si O O O O Si O Si O O O Si Si O O Si O O O O O O O O O O O O O O O Hf O O O Hf O O O Hf O O Hf O Hf O O O O Hf O O O Hf O O Hf O O Hf Hf Hf O O O Hf O Hf O O O O O Hf Hf Hf Hf O O O Hf Hf O O Hf O O O Hf Hf Hf O Hf O O O O Na Na O In O O O Na Na In Na O Na", "tags": "00111100000110111001000110100110001110100111110011010100111110001101111012212111111212121221211121122221122121122121221212122111122212221121222111111111111111", "positions_angstrom": [[3.377, 3.662, 5.685], [4.443, 4.417, 6.669], [6.9, 6.215, 8.911], [5.858, 1.354, 10.93], [1.417, 8.422, 12.293], [2.358, 9.837, 10.191], [4.053, 10.207, 8.133], [3.452, 9.07, 7.13], [10.32, 10.194, 5.498], [0.429, 7.787, 6.782], [9.6, 4.135, 6.996], [2.954, 7.885, 12.753], [3.592, 0.192, 9.622], [0.727, 4.237, 5.041], [6.607, 6.064, 14.331], [4.899, 10.537, 10.567], [1.897, 8.381, 10.704], [1.226, 7.245, 8.13], [0.24, 4.218, 8.115], [3.274, 7.544, 11.116], [5.361, 7.169, 6.613], [0.87, 9.965, 7.953], [9.397, 2.346, 5.008], [8.042, 9.387, 13.024], [3.193, 1.757, 9.74], [4.699, 8.564, 6.226], [9.382, 2.163, 11.295], [9.644, 3.925, 5.409], [10.428, 0.563, 8.628], [3.883, 9.127, 13.141], [9.339, 10.444, 9.635], [4.219, 6.012, 6.546], [7.773, 5.666, 7.64], [6.551, 6.678, 5.621], [2.869, 2.691, 11.041], [5.803, 2.511, 9.782], [10.018, 3.896, 9.494], [0.819, 9.331, 6.453], [6.035, 7.595, 14.434], [2.749, 7.837, 7.968], [1.814, 3.294, 5.888], [7.834, 6.587, 10.162], [0.719, 1.574, 9.597], [5.414, 1.824, 12.38], [6.995, 5.856, 12.715], [2.03, 2.14, 13.794], [6.019, 4.172, 6.276], [0.948, 5.666, 8.226], [8.839, 0.661, 11.021], [7.283, 0.673, 10.795], [9.992, 1.498, 7.375], [10.254, 7.279, 17.138], [1.41, 1.772, 5.477], [4.938, 3.875, 9.591], [2.364, 9.515, 6.002], [7.235, 5.285, 6.131], [7.934, 8.148, 12.03], [2.786, 1.677, 12.312], [0.855, 7.748, 9.652], [0.101, 2.777, 10.477], [8.204, 6.531, 11.81], [4.112, 3.984, 8.193], [5.928, 7.349, 8.141], [10.37, 1.303, 5.794], [5.911, 5.133, 9.58], [3.892, 3.93, 10.848], [1.483, 3.366, 7.486], [9.186, 10.354, 12.368], [1.407, 3.436, 11.162], [9.627, 6.063, 12.262], [2.76, 3.577, 13.992], [8.346, 4.826, 5.014], [7.952, 5.92, 15.276], [3.406, 6.223, 20.988], [10.404, 0.972, 20.985], [1.719, 2.292, 19.127], [6.904, 8.75, 20.798], [3.48, 4.991, 17.074], [3.405, 2.287, 17.082], [3.395, 8.9, 18.632], [5.144, 7.731, 19.151], [8.518, 7.452, 19.106], [5.338, 5.16, 14.783], [10.406, 4.749, 22.374], [1.48, 4.771, 18.611], [8.654, 3.455, 22.746], [8.714, 2.345, 19.18], [1.655, 2.086, 21.268], [10.523, 2.302, 17.018], [5.154, 8.708, 22.754], [3.406, 4.748, 22.371], [1.579, 9.98, 18.836], [5.157, 2.085, 21.268], [8.55, 9.097, 14.539], [1.595, 7.51, 19.152], [5.163, 2.669, 18.972], [3.404, 3.497, 20.785], [6.672, 9.216, 15.393], [8.714, 9.995, 18.941], [1.659, 5.896, 22.805], [3.405, 0.97, 20.982], [8.655, 7.341, 21.285], [1.654, 3.455, 22.739], [6.652, 5.337, 18.023], [1.628, 6.377, 17.375], [8.655, 11.152, 22.802], [10.406, 6.225, 20.993], [6.86, 8.995, 18.753], [10.404, 10.005, 22.381], [3.315, 5.117, 15.048], [9.081, 4.577, 17.857], [5.155, 3.454, 22.74], [10.398, 3.5, 20.787], [8.27, 6.353, 17.359], [5.156, 5.894, 22.804], [10.39, 8.874, 18.595], [10.396, 8.752, 20.799], [8.652, 8.709, 22.76], [6.976, 2.32, 17.074], [6.904, 3.498, 20.786], [5.336, 10.839, 15.318], [8.654, 2.088, 21.271], [7.072, 3.552, 18.605], [5.157, 7.337, 21.282], [6.906, 4.747, 22.373], [3.537, 10.268, 17.146], [10.395, 10.145, 16.818], [6.921, 7.896, 16.961], [5.14, 1.06, 17.376], [3.405, 10.004, 22.377], [6.907, 6.224, 20.99], [1.656, 11.15, 22.799], [10.479, 3.431, 18.701], [5.154, 11.15, 22.8], [1.652, 8.709, 22.752], [8.657, 5.896, 22.806], [4.471, 0.469, 13.59], [3.253, 3.573, 18.564], [6.905, 10.003, 22.38], [0.471, 2.184, 13.849], [1.655, 7.338, 21.282], [6.906, 0.97, 20.985], [3.403, 8.748, 20.797], [5.246, 10.3, 18.931], [1.34, 5.583, 15.499], [1.163, 5.311, 12.566], [5.608, 8.302, 11.657], [6.992, 10.332, 17.075], [8.789, 0.983, 17.424], [2.741, 0.944, 14.624], [3.096, 7.638, 17.043], [6.567, 9.991, 13.251], [5.076, 6.549, 17.218], [10.1, 3.773, 15.257], [1.703, 0.86, 17.216], [9.994, 7.002, 14.609], [2.992, 6.581, 13.624], [-0.014, 10.531, 14.501]]}, "run_times": ["melt and quench of 2 cells with the learned potential PET-MAD, 64 runs (158 atoms): 2,750 to 7,012 s each on 4 vCPUs (AMD EPYC, Intel Xeon).", "r²SCAN relaxation, 126 runs (158 atoms): 117 to 786 s each on 16 vCPUs (AMD EPYC, Intel Xeon).", "HSE06 single point, 4 runs (158 atoms): 365 to 646 s each on 16 vCPUs (AMD EPYC)."]}